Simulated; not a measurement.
{"formula": "CH7ClCuN2O6", "space_group": "Pnma", "property": "altermagnetism and spin splitting", "method": {"name": "r²SCAN+U+rVV10 (U = 3 eV on Cu)", "program": "dft", "known_error": "Its classing of a given order agreed with a second analysis for all 137 antiferromagnets in our tests, so it is as sure as the calculated order and structure."}, "notes": ["The remaining notes are on the crystal's structure and ground state.", "In our tests on ten oxides and oxychlorides of divalent Cu, the gap in r²SCAN with a U missed measured ones by 0.4 eV on average, and was from 1.0 too narrow to 0.4 too wide.", "r²SCAN+U+rVV10 can choose the wrong magnetic order, or give one to a crystal that really has none."], "structure": {"cell": {"a": 7.287, "b": 7.703, "c": 12.218}, "sites": [["Cu", "4c", 0.1805, 0.25, 0.1379], ["C", "4c", 0.3191, 0.25, 0.3536], ["O", "4c", 0.3735, 0.25, 0.2554], ["O", "4c", 0.4234, 0.25, 0.0005], ["O", "4c", 0.4287, 0.25, 0.4334], ["O", "4c", 0.4906, 0.25, 0.8109], ["O", "8d", 0.232, 0.0964, 0.8772], ["N", "8d", 0.1823, 0.5059, 0.1303], ["H", "4c", 0.1717, 0.25, 0.3714], ["H", "8d", 0.0809, 0.5593, 0.1767], ["H", "8d", 0.1615, 0.5492, 0.0524], ["H", "8d", 0.1973, 0.0576, 0.6571], ["Cl", "4c", 0.3428, 0.25, 0.8916]], "relaxed_in": "r²SCAN+U+rVV10 (U = 3 eV on Cu)", "starting_structure": "a measured one from the Crystallography Open Database"}, "values": {"is_altermagnet": false, "largest_spin_moment_within_a_sphere_μB": 0.69, "best_other_order_less_best_altermagnet_meV_per_magnetic_atom": -4.3}, "ground_state": {"method": "r²SCAN+U+rVV10", "program": "dft", "energy_above_hull_meV_per_atom": 461, "magnetic_order": "antiferromagnetic"}, "notes_on_the_results": {"notes": ["In the calculated order, spins are parallel out to 4.56 Å, and opposed in all of the Cu–Cu pairs at 5.75 Å and in all at 6.92 Å. The real crystal's pattern can be another.", "It isn't an altermagnet, since an inversion takes one spin's atoms to the other's, which makes the two spins' bands the same at every k-point. Of the orders that were searched, the best altermagnet lies 4.3 meV per Cu higher. That compares the best order of each sort on the structure and k-points of the search's rougher runs, and so leaves out what each gains by relaxing."]}}